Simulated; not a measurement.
{"formula": "C6H9NO7S", "space_group": "P-1", "property": "orbital make-up of the electronic states", "method": {"name": "r²SCAN+rVV10, with Löwdin's projections of the states", "program": "our DFT code", "known_error": "In our tests on 61 crystals, our DFT code and VASP agreed within 0.05 eV on a centre and 1 point on a share nine times in ten, but another choice of orbitals often changes a share by 10 to 60% of itself, and typically moves a centre by 0.1 eV, or by 0.3 for an early metal's d and 0.7 for a metal's p."}, "notes": ["Our DFT code projects the states on free atoms' orbitals, made orthogonal by Löwdin's method, and our own script averages over energy, so counts and shares are approximate.", "A shell's centre is the mean energy of the middle 80% of its filled states, over all its element's atoms, and its marks are the means around their 10% and 90% points. Its count includes its share of the bonds, so a formally empty shell has one too.", "Energies are from the valence-band top, and states are counted down to −12 eV. A shell may have gaps between its marks, so its centre is a mean and needn't be a level. Weight in a distant band can pull a mark far out, and the centre too.", "The shares of the highest filled and the lowest empty state are means over any states that are degenerate with them. Those within 0.3 eV can differ, since a flatter band nearby can outweigh that state.", "The rest of the states lies in shells that aren't named, such as most elements' outer s, or in no orbital, as between the atoms.", "The remaining notes are on the crystal's structure and ground state.", "In a crystal of molecules, the gap in r²SCAN+rVV10 was typically 35 to 45% narrower than by G₀W₀ in our tests."], "caution": "Some of these results are doubtful; see the notes after them.", "values": {"filled_shells": {"C 2p": {"electrons_per_atom": 2.9, "centre_eV": -4.13, "lower_mark_eV": -9.4, "upper_mark_eV": -0.3}, "H 1s": {"electrons_per_atom": 0.5, "centre_eV": -6.13, "lower_mark_eV": -9.1, "upper_mark_eV": -2.9}, "O 2p": {"electrons_per_atom": 4.8, "centre_eV": -3.28, "lower_mark_eV": -7.7, "upper_mark_eV": -0.6}, "N 2p": {"electrons_per_atom": 2.0, "centre_eV": -7.16, "lower_mark_eV": -10.1, "upper_mark_eV": -5.8}, "S 3p": {"electrons_per_atom": 1.5, "centre_eV": -6.41, "lower_mark_eV": -10.2, "upper_mark_eV": -3.9}}, "shares_within_0.3_eV_of_the_valence_band_top_percent": {"C 2p": 65, "O 2p": 34, "the rest": 1}, "shares_within_0.3_eV_of_the_conduction_band_bottom_percent": {"O 2p": 42, "C 2p": 28, "N 2p": 26, "the rest": 3}, "shares_of_the_highest_filled_state_percent": {"C 2p": 53, "O 2p": 46, "the rest": 1}, "shares_of_the_lowest_empty_state_percent": {"O 2p": 42, "C 2p": 27, "N 2p": 27, "H 1s": 1, "the rest": 3}}, "structure": {"cell": {"a": 7.646, "b": 7.763, "c": 9.204, "alpha": 89.65, "beta": 92.64, "gamma": 117.61}, "sites": [["C", "2i", 0.0353, 0.2738, 0.2093], ["C", "2i", 0.0213, 0.2585, 0.9073], ["C", "2i", 0.1502, 0.7836, 0.0228], ["C", "2i", 0.1392, 0.7768, 0.872], ["C", "2i", 0.2063, 0.32, 0.1366], ["C", "2i", 0.1998, 0.3106, 0.9856], ["H", "2i", 0.0366, 0.2772, 0.3265], ["H", "2i", 0.2889, 0.8258, 0.083], ["H", "2i", 0.2329, 0.1559, 0.5384], ["H", "2i", 0.2611, 0.5458, 0.5222], ["H", "2i", 0.2911, 0.698, 0.4004], ["H", "2i", 0.2952, 0.0639, 0.4066], ["H", "2i", 0.3433, 0.3593, 0.1987], ["H", "2i", 0.332, 0.3415, 0.9287], ["H", "2i", 0.4804, 0.2736, 0.5008], ["O", "2i", 0.1033, 0.1244, 0.6774], ["O", "2i", 0.1226, 0.4471, 0.6666], ["O", "2i", 0.1976, 0.8409, 0.3309], ["O", "2i", 0.3473, 0.6163, 0.4429], ["O", "2i", 0.3224, 0.1877, 0.4557], ["O", "2i", 0.3272, 0.8765, 0.6698], ["O", "2i", 0.4579, 0.8198, 0.8662], ["N", "2i", 0.3206, 0.8278, 0.7971], ["S", "2i", 0.0136, 0.2474, 0.7153]], "relaxed_in": "r²SCAN+rVV10", "starting_structure": "a measured one from the Crystallography Open Database"}, "ground_state": {"method": "r²SCAN+rVV10", "program": "our DFT code", "energy_above_hull_meV_per_atom": 294, "magnetic_order": "none"}, "notes_on_the_results": {"notes": ["What a shell has below the lowest energy that is counted, as in the 2s bands of N, O and F, is left out, so its count can be short. That limit may run through a band here, so the marks and centres of N 2p and S 3p may depend on it.", "The remaining notes are on the crystal's structure and ground state.", "The crystal's relaxation moved far from the starting structure.", "Its volume ends 6% smaller than in the measured structure from which it began. The calculation leaves out thermal and zero-point expansion."]}, "run_times": {"this_property": ["Our DFT code, r²SCAN+rVV10 single point with density of states (48 atoms, 48 k-points, 384-point k-mesh for the density of states): 89 s on 16 vCPUs (AMD EPYC)."]}}